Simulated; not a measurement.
{"formula": "W2MoSe6", "space_group": "P-6m2", "property": "point defect", "of": {"defect": "Se on W's site"}, "method": {"name": "HSE06 supercell at one k-point, with the atoms held where r²SCAN+rVV10 left them after a search in PBEsol, and corrected for its size", "program": "VASP 6.6.1, with our DFT code for the band gap and the permittivities, and pydefect 0.10.1 for the correction"}, "notes": ["Charges from +2 to −2 were calculated, in a supercell of 81 atoms whose images lie 9.9 Å apart. There, at one mean-value k-point, away from Γ, VASP relaxed 20 defect structures with PBEsol, and then, with r²SCAN+rVV10, the best at each charge that the defect held. A relaxation stops, often at its first step in the second functional, once it is predicted to gain under 4 meV more in the first or 8 meV in the second, and that gain is counted. One that runs out of steps may have up to 50 meV left. The size correction (after Kumagai and Oba) uses a static permittivity of 5.6 to 14.7 by axis.", "The remaining notes are on the crystal's structure and ground state.", "The gap in r²SCAN+rVV10 is typically 20 to 30% too narrow, by our tests."], "caution": "Some of these results are doubtful; see the notes after them.", "values": {"stable_charges": null, "transition_levels": null}, "structure": {"cell": {"a": 3.301, "c": 20.302}, "sites": [["W", "2g", 0, 0, 0.3232], ["Mo", "1c", "1/3", "2/3", 0], ["Se", "2g", 0, 0, 0.0817], ["Se", "2h", "1/3", "2/3", 0.2412], ["Se", "2h", "1/3", "2/3", 0.4052]], "relaxed_in": "r²SCAN+rVV10", "starting_structure": "a calculated one from the Alexandria database"}, "ground_state": {"method": "r²SCAN+rVV10", "program": "our DFT code", "energy_above_hull_meV_per_atom": 11, "magnetic_order": "none"}, "notes_on_the_results": {"notes": ["VASP then ran HSE06 on four of the defect's structures and on the perfect cell, with the atoms held. Those are the states that were stable in r²SCAN or might become so, and the hybrid hasn't tested any other charge. The valence-band top is the perfect cell's highest level, moved by r²SCAN's step from its k-point to the true top, and the gap of 1.5 eV is HSE06's by our DFT code. These values leave out spin–orbit coupling, which narrows the ground state's gap by 0.08 eV.", "Its levels in HSE06 aren't settled, since not every run finished soundly.", "Counting from the valence-band top, the study from r²SCAN+rVV10's energies, in the same gap, has (0/−1) at 0.93 eV; (−1/−2) at 1.24 eV.", "These further numbers aren't settled. By HSE06's own states, at 0, −1 and −2, (0/−1) lies 0.51 eV below the conduction-band bottom.", "The remaining notes are on the crystal's structure and ground state.", "The crystal lies 11 meV per atom above another structure of this formula, one from our own calculations in space group Cmcm."], "on_the_method": {"known_error": "This sort of defect wasn't checked systematically, but donors' levels deeper than 0.1 eV were 0.3 eV from measured ones on average, and anion vacancies' 0.5 eV."}}, "run_times": {"this_property": ["Our DFT code, r²SCAN single point, 2 runs (9 atoms): 13 s (98 k-points) and 17 s (242 k-points) on 4 vCPUs (AMD EPYC).", "Our DFT code, r²SCAN single point with band energies, 2 runs (9 atoms, 98 k-points): 18 s (bands at 23 k-points) and 23 s (bands at 47 k-points) on 4 vCPUs (AMD EPYC).", "Our DFT code, HSE06 single point with band energies (9 atoms, 128 k-points, bands at 3 k-points): 95 s on 16 vCPUs (Intel Xeon).", "Our DFT code, r²SCAN single point with band energies (9 atoms, 162 k-points, bands at 4 k-points): 18 s on 4 vCPUs (Intel Xeon).", "Our DFT code, r²SCAN DFPT Γ-point phonons, permittivity and Born charges with their ground state (9 atoms, 200 k-points, further k-points of its own for the field's response): 99 s on 16 vCPUs (Intel Xeon).", "pydefect, finite-size charge corrections, 21 runs: 2 to 5 s each on 4 vCPUs, summing to 53 s.", "Its runs, timed or not, include those on the perfect crystal, and the semilocal search for the defect's structures."]}}